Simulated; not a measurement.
{"fragment": "SiBrCl2", "formula": "SiBrCl2", "face": "TiSi(210)", "about": "Part of a network of reactions for the thermal atomic layer deposition of TiSi on itself. The slab was cut from the crystal at rev-vdW-DF2's lattice (a = 6.520, b = 3.632, c = 4.994 Å), and is 8.2 Å thick, with its lowest 56% of atoms held and Si outermost. In rev-vdW-DF2 it had the lowest surface energy of 38 endings of 9 low-index faces that aren't polar, each in its smallest cell, at chemical potentials midway between those of the film's equilibria with its two neighbouring solids. In rev-vdW-DF2's tests of this slab with Cl, CO and an adatom, a finer k-mesh than the energies' moved an energy of adsorption by up to 0.005 eV (0.3%), a wider cell (where the site was the same) by 0.006 eV (0.4%), and more held layers by 0.03 eV (1.6%), where the percentages are of those energies' mean size.", "method": "Plane-wave PAW DFT. rev-vdW-DF2 made the structures and vibrations, from starts that learned potentials proposed, and r²SCAN+rVV10, optB88-vdW and RPBE are single points on those structures. optB88-vdW is close kin to rev-vdW-DF2, so their agreement shows little, and RPBE has no dispersion, so it binds large fragments too weakly. A star marks what is adsorbed. Each fragment is alone in its cell on a clean face, where a film that grows is crowded and rough. Energies are electronic, with no zero-point energy unless they say so. The slab is Ti32Si32, with its lowest 36 atoms held, in a cell of 0.97 nm² by 25 Å, with a dipole correction. Its k-mesh is 2×2 shifted for structures and 3×3 shifted for energies, which are extrapolated from a Gaussian smearing of 0.2 eV. Each energy had a search for lower electronic states. rev-vdW-DF2's also tested for a magnet, and the other methods have spin only where it found one. Free molecules and solids were relaxed in rev-vdW-DF2 too, in cells and meshes of their own, and each method has one cutoff for them and the slab. Atoms count as bonded within 1.22 times the sum of their covalent radii plus 0.1 Å, and hollows of different stacking aren't told apart. Wavenumbers are with the slab held still, so by the reduced mass the stretch of a bond to one of its atoms is too low, by up to about half where that atom is much the lighter.", "search": "The learned potential PET-MAD relaxed 112 starts, which were made by docking it at random sites. It then tried 64 changes to the lowest. Another learned potential relaxed 144 more starts. DFT relaxed 5 of the proposed structures.", "known_errors": ["Against 9 binding energies of H, O and small molecules on Ru, Rh and Ir, derived from measurements, the mean absolute error was 0.33 eV (29% of the mean size) in rev-vdW-DF2, 0.49 (43%) in r²SCAN+rVV10, 0.33 (29%) in optB88-vdW and 0.29 (25%) in RPBE. In rev-vdW-DF2, all of them were too strong. RPBE's error is mostly that of NH₃ and two alkanes, which it binds too weakly or not at all. In rev-vdW-DF2, 7 differences between them of over 0.2 eV (0.61 on average) were 25% off, and 100% had the right sign. So rev-vdW-DF2 missed our pass mark (0.2 eV and 25%, with differences under 50% off and 85% right in sign). Trends between faces are barely tested. No measured case had a halogen, a precursor or a large ligand, or was on Mo or a compound.", "A random 75 early fragments were searched again, about three times as hard and from another seed. In rev-vdW-DF2 that found a state over 0.1 eV lower (3% of a mean formation energy) in 6 of them, by at most 0.8 eV. The larger ones among them had had about 50 to 65 starts on PET-MAD, where later ones have 112."], "first_starts_that_became_something_else_on_PET-MAD": {"SiCl2* + Br*": 6, "SiBrCl* + Cl*": 4, "SiCl* + Br* + Cl*": 1}, "formation_energy_eV": {"reaction": "2 HCl(g) + SiH4(g) + HBr(g) → SiBrCl2* + 3.5 H2(g)", "rev-vdW-DF2": -4.11, "r²SCAN+rVV10": -4.08, "optB88-vdW": -4.19, "RPBE": -2.72, "range": "1.47 eV, 39% of their mean size (0.11 eV without RPBE)", "signs": "agree"}, "in_rev-vdW-DF2": {"bonded": "Si to 1 Ti; Cl to 1 Ti; Br to 1 Ti", "bonds_to_the_slab_Å": {"Si2–Ti(s)": [2.49], "Cl3–Ti(s)": [2.52], "Br4–Ti(s)": [2.71]}, "own_bonds_Å": {"Cl1–Si2": 2.1, "Si2–Cl3": 2.28, "Si2–Br4": 2.48}, "bader_charge_e": -0.76, "bader_charges_e": {"Cl1": -0.73, "Si2": 1.23, "Cl3": -0.7, "Br4": -0.57}, "work_function_eV": {"clean": 4.59, "with_it": 5.09}, "d_band_centre_of_the_bonded_atoms_when_clean_eV": 1.03, "largest_move_of_a_slab_atom_Å": 0.2, "wavenumbers_cm-1": "47 56 58 94 109 129 136 173 194 250 323 487", "poses_and_their_eV_above_it_on_the_structures_mesh": [["Si to 1 Ti; Cl to 1 Ti; Br to 1 Ti", 0.0], ["Cl to 1 Ti (×2); Si to 1 Ti", 0.07], ["Cl to 1 Ti; Si to 1 Si and 1 Ti; Br to 1 Ti", 0.25], ["Cl to 1 Ti (×2); Si to 1 Si and 1 Ti", 0.38]], "structure_Å": "Cl1 0.00 0.00 3.24; Si2 -1.06 -0.76 1.60; Cl3 -3.14 -0.06 2.19; Br4 -1.39 -3.09 2.38; Ti(s) -0.52 -0.61 -0.82; Ti(s) -3.37 0.64 -0.22; Ti(s) -1.14 -3.75 -0.24"}, "run_times": ["a search for a fragment's poses with the learned potential PET-MAD (68 atoms): 185 s on 16 vCPUs (AMD EPYC).", "relaxations with a learned potential, and not DFT (68 atoms): 11 s on one shared H100.", "rev-vdW-DF2 relaxation of a slab, 6 runs (64 to 68 atoms): 32 to 162 s each on 16 vCPUs (AMD EPYC, Intel Xeon).", "rev-vdW-DF2 single point on a slab, with a search for lower electronic states, 3 runs (64 to 68 atoms): 60 to 258 s each on 16 vCPUs (AMD EPYC, Intel Xeon).", "r²SCAN+rVV10 single point on a slab, with a search for lower electronic states, 2 runs (64 to 68 atoms): 216 to 346 s each on 16 vCPUs (Intel Xeon).", "optB88-vdW single point on a slab, with a search for lower electronic states, 2 runs (64 to 68 atoms): 30 to 72 s each on 16 vCPUs (Intel Xeon).", "RPBE single point on a slab, with a search for lower electronic states, 2 runs (64 to 68 atoms): 23 to 32 s each on 16 vCPUs (AMD EPYC, Intel Xeon).", "rev-vdW-DF2 force constants of an adsorbate by finite differences in the DFT code (68 atoms): 414 s on 16 vCPUs (Intel Xeon)."]}